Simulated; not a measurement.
{"formula": "AgCuScSe3", "space_group": "Cmcm", "property": "orbital make-up of the electronic states", "method": {"name": "r²SCAN+rVV10, with Löwdin's projections of the states", "program": "our DFT code", "known_error": "In our tests on 61 crystals, our DFT code and VASP agreed within 0.05 eV on a centre and 1 point on a share nine times in ten, but another choice of orbitals often changes a share by 10 to 60% of itself, and typically moves a centre by 0.1 eV, or by 0.3 for an early metal's d and 0.7 for a metal's p."}, "notes": ["Our DFT code projects the states on free atoms' orbitals, made orthogonal by Löwdin's method, and our own script averages over energy, so counts and shares are approximate.", "A shell's centre is the mean energy of the middle 80% of its filled states, over all its element's atoms, and its marks are the means around their 10% and 90% points. Its count includes its share of the bonds, so a formally empty shell has one too.", "Energies are from the Fermi level, and states are counted down to −12 eV, or −17 for Sc 3d and Se 4p. A shell may have gaps between its marks, so its centre is a mean and needn't be a level. Weight in a distant band can pull a mark far out, and the centre too.", "Densities of states are of both spins, and are converged to about 5%, except beside narrow peaks and in dips. Those at the Fermi level are averaged over about 0.1 eV, so beside a steep edge they take in its tail.", "The rest of the states lies in shells that aren't named, such as most elements' outer s, or in no orbital, as between the atoms. Most metals' empty p shells aren't projected on, so their neighbours' counts and shares take in part of that weight.", "The d shell of Sc is wide enough to take in part of the neighbours' states, so its weight in the filled states and at the Fermi level can be too high.", "These states are calculated without spin–orbit coupling, which would split Se 4p."], "values": {"filled_shells": {"Ag 4d": {"electrons_per_atom": 9.8, "centre_eV": -3.44, "lower_mark_eV": -4.4, "upper_mark_eV": -1.9}, "Cu 3d": {"electrons_per_atom": 9.6, "centre_eV": -2.58, "lower_mark_eV": -3.9, "upper_mark_eV": -1.0}, "Sc 3d": {"electrons_per_atom": 1.8, "centre_eV": null, "lower_mark_eV": null, "upper_mark_eV": -0.6}, "Se 4p": {"electrons_per_atom": 4.7, "centre_eV": -2.74, "lower_mark_eV": -4.9, "upper_mark_eV": -0.5}}, "states_at_the_fermi_level_per_eV_per_atom": 0.54, "mean_states_per_eV_per_atom_in_ranges_from_the_fermi_level": {"−1.5 to 0 eV": 0.81, "−0.3 to 0 eV": 0.66, "0 to 0.3 eV": 0.42, "0 to 1.5 eV": 0.11}, "shares_at_the_fermi_level_percent": {"Se 4p": 67, "Cu 3d": 17, "Ag 4d": 7, "Sc 3d": 6, "the rest": 3}, "states_at_the_fermi_level_per_eV_per_atom_of_its_element": {"Ag 4d": 0.22, "Cu 3d": 0.56, "Sc 3d": 0.18, "Se 4p": 0.72}}, "structure": {"cell": {"a": 3.737, "b": 12.91, "c": 10.078}, "sites": [["Ag", "4c", 0, 0.218, 0.25], ["Cu", "4c", 0, 0.5268, 0.25], ["Sc", "4a", 0, 0, 0], ["Se", "4c", 0, 0.907, 0.25], ["Se", "8f", 0, 0.3592, 0.5626]], "relaxed_in": "r²SCAN+rVV10", "starting_structure": "a calculated one from the Open Quantum Materials Database"}, "ground_state": {"method": "r²SCAN+rVV10", "program": "our DFT code", "energy_above_hull_meV_per_atom": 97, "magnetic_order": "none"}, "notes_on_the_results": {"notes": ["Part of Sc 3d lies far down, among the s bands, which pull its lower mark down to −8.6 eV, and can pull its centre too, which comes out at −2.46 eV, so neither is given as a value.", "Within 1.5 eV of the Fermi level the density of states, per eV and atom and averaged over about 0.1 eV, is highest (0.97) at −1.10 eV. Within 1.5 eV of the Fermi level it is lowest (0.000) at +1.20 eV."]}, "run_times": {"this_property": ["Our DFT code, r²SCAN+rVV10 single point with density of states (12 atoms, 400 k-points, 2,268-point k-mesh for the density of states): 1.8 min on 16 vCPUs (Intel Xeon)."]}}